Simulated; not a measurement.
{"formula": "SrCu2Au10", "space_group": "Fmmm", "property": "orbital make-up of the electronic states", "method": {"name": "r²SCAN, with Löwdin's projections of the states", "program": "our DFT code", "known_error": "In our tests on 61 crystals, our DFT code and VASP agreed within 0.05 eV on a centre and 1 point on a share nine times in ten, but another choice of orbitals often changes a share by 10 to 60% of itself, and typically moves a centre by 0.1 eV, or by 0.3 for an early metal's d and 0.7 for a metal's p."}, "notes": ["Our DFT code projects the states on free atoms' orbitals, made orthogonal by Löwdin's method, and our own script averages over energy, so counts and shares are approximate.", "A shell's centre is the mean energy of the middle 80% of its filled states, over all its element's atoms, and its marks are the means around their 10% and 90% points. Its count includes its share of the bonds, so a formally empty shell has one too.", "Energies are from the Fermi level, and states are counted down to −12 eV. A shell may have gaps between its marks, so its centre is a mean and needn't be a level. Weight in a distant band can pull a mark far out, and the centre too.", "Densities of states are of both spins, and are converged to about 5%, except beside narrow peaks and in dips. Those at the Fermi level are averaged over about 0.1 eV, so beside a steep edge they take in its tail.", "The empty d shell of Sr is projected on for the shares, and not for the counts.", "The d shell of Sr is wide enough to take in part of the neighbours' states, so its weight at the Fermi level can be too high.", "These states are calculated without spin–orbit coupling, which would split Au 5d."], "caution": "Some of these results are doubtful; see the notes after them.", "values": {"filled_shells": {"Cu 3d": {"electrons_per_atom": 9.8, "centre_eV": -2.54, "lower_mark_eV": -4.5, "upper_mark_eV": -1.8}, "Au 5d": {"electrons_per_atom": 9.8, "centre_eV": -4.32, "lower_mark_eV": -6.2, "upper_mark_eV": -2.4}}, "states_at_the_fermi_level_per_eV_per_atom": 0.24, "mean_states_per_eV_per_atom_in_ranges_from_the_fermi_level": {"−1.5 to 0 eV": 0.29, "−0.3 to 0 eV": 0.25, "0 to 0.3 eV": 0.26, "0 to 1.5 eV": 0.28}, "shares_at_the_fermi_level_percent": {"Au 5d": 22, "Sr 4d": 8, "Cu 3d": 6, "the rest": 64}, "states_at_the_fermi_level_per_eV_per_atom_of_its_element": {"Sr 4d": 0.25, "Cu 3d": 0.094, "Au 5d": 0.067}}, "structure": {"cell": {"a": 5.433, "b": 13.206, "c": 13.239}, "sites": [["Sr", "4a", 0, 0, 0], ["Cu", "8d", 0.25, 0, 0.25], ["Au", "8e", 0.25, 0.25, 0], ["Au", "16m", 0, 0.1057, 0.3852], ["Au", "16m", 0, 0.1651, 0.179]], "relaxed_in": "r²SCAN", "starting_structure": "a calculated one from the Alexandria database"}, "ground_state": {"method": "r²SCAN", "program": "our DFT code", "energy_above_hull_meV_per_atom": 14, "magnetic_order": "none"}, "notes_on_the_results": {"notes": ["Within 1.5 eV of the Fermi level the density of states, per eV and atom and averaged over about 0.1 eV, is highest (0.37) at the lower end of that range. Within 1.5 eV of the Fermi level it is lowest (0.23) at −0.05 eV.", "The rest of the states lies in shells that aren't named, such as most elements' outer s, or in no orbital, as between the atoms. At the Fermi level it is so large that the named shells are a poor description. Most metals' empty p shells aren't projected on, so their neighbours' counts and shares take in part of that weight."]}, "run_times": {"this_property": ["Our DFT code, r²SCAN single point with density of states, 2 runs (13 atoms, 8×8×8 k-mesh, 14×14×14 k-mesh for the density of states): 84 s to 2.0 min each on 16 vCPUs.", "Of these, the runs added for the analysis of the shells (methods run: r²SCAN) used 32 vCPU-minutes.", "Of these, the runs added for the analysis of the Fermi level (methods run: r²SCAN) used 22 vCPU-minutes.", "A calculation may also rest on runs that weren't added for it."]}}